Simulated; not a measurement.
{"material": "amorphous SiO₂/largely crystalline HfO₂ with an oxide layer of 75% Ta and 25% Be", "family": "dipole layers between amorphous silica and largely crystalline hafnia", "design": {"dopant": "Ta", "codopant": "Be", "share": 25}, "added_cations_1e14_per_cm2": {"Be": 1.81, "Ta": 5.44}, "method": "Learned potentials made this structure. NEP89 quenched the two films, and PET-MAD relaxed them, and then, with every mass set to 25 u, melted the middle of the stack at 5000 K, held it at 3200 K for 4.5 ps, cooled it to 1400 K in 9 ps and then to 100 K, and relaxed it. r²SCAN at 500 eV (PAW, Γ point, dipole correction) then relaxed it for up to 12 steps, towards 0.12 eV/Å. Atoms tagged 0 stayed where the potentials put them, and those tagged 2 moved as one body. The undoped stacks' and crystalline oxides' values were calculated beforehand in the DFT code, with the same PAW files. A threshold shift is the vacuum step of a blank, which is the same stack with a layer of HfO₂, less this stack's.", "check_against_measurements": "This method missed its check: for six elements, differences between mean shifts were 0.32 V off, where 0.25 was allowed and predicting no change gives 0.44. That supports a large change's direction, and not its size. The other quantities are unchecked. No measured shift was compared for Be.", "limits": "There is no silicon channel, gate metal or fixed charge, and the layer was put at the interface by hand. The potentials have no explicit long-range electrostatics. PET-MAD's energies favour large dipoles more than r²SCAN's do, so it probably exaggerates differences between layers. The slab's free faces can set its gap. The melt's height is fixed by an assumed volume for each oxide, which the added thickness mostly repeats.", "note": "This is one small glass. Its step scatters from glass to glass by 0.6 to 1.2 V, depending on the layer, so only the mean of many is a prediction. A state's shares are as the DFT code divides it among the atoms, and another division would give other shares.", "zero_of_the_shifts": "The blank only adds HfO₂ to HfO₂, which should shift nothing, yet its vacuum step lies 0.26 ± 0.05 V from that of the stack with no layer, for an unknown cause. So the zero of these shifts is unsure by about that much, and those from the blank were mostly more negative than the measured ones. This layer's mean shift is negative from the blank and positive from the stack with no layer, so the calculation doesn't show which way it moves a threshold.", "threshold_shift_of_all_cells_V": {"mean": -0.051, "standard_error": 0.069, "cells": 128, "mean_from_the_stack_with_no_layer": 0.214}, "r2SCAN": {"vacuum_step_hafnia_less_silica_eV": -3.006, "slab_gap_eV": 2.94, "highest_filled_state_shares": {"Si": 0.05, "O": 0.95, "Hf": 0.0, "Be": 0.0, "Ta": 0.01}, "lowest_empty_state_shares": {"Si": 0.0, "O": 0.34, "Hf": 0.17, "Be": 0.01, "Ta": 0.48}, "threshold_shift_V": 1.527, "largest_force_left_eV_per_angstrom": 0.113, "dopants": {"Be": {"effective_coordination_number": 3.45, "oxygen_bond_angstrom": 1.604, "share_of_its_oxygens_on_Si": 0.29, "share_of_its_oxygens_on_Hf": 0.57}, "Ta": {"effective_coordination_number": 4.95, "oxygen_bond_angstrom": 1.937, "share_of_its_oxygens_on_Si": 0.32, "share_of_its_oxygens_on_Hf": 0.61}}, "Si_O_Si_bridges": 42, "oxygens_on_one_Si": 13, "O_O_bonds": 0}, "structure_from_the_learned_potentials": {"cell_angstrom": [10.5, 10.5, 29.0], "elements": "Si O Si O O O O O O Si O O Si O O O Si O O O Si O O O Si O O O O O Si O Si Si Si Si Si Si O O O O O Si Si O O O Si O O Si O Si Si O O Si O Si O O O O Si O O O O O Si O O Hf O O O O O O O O Hf Hf O Hf O O Hf O O O O O O O O O Hf Hf Hf Hf Hf Hf Hf O Hf O O O O O Hf Hf Hf Hf O O O Hf O O O Hf O O O Hf O O O O O Hf Hf O O O O Hf O Hf O O O O O O Be O O Ta Ta O Be O O Ta O O Ta O Ta O O O Ta O O", "tags": "0010100110000100011111110000010100001110001101101101011001100100011011102112212211121121212121122212121112211112112122112222112222121221121212211111111111111111111111111", "positions_angstrom": [[4.132, 8.754, 5.861], [2.688, 8.373, 5.159], [9.253, 10.159, 12.359], [7.721, 10.191, 6.222], [9.247, 10.334, 14.002], [3.812, 10.216, 6.468], [1.936, 1.716, 5.979], [4.309, 2.676, 10.174], [4.538, 10.384, 9.97], [5.612, 3.394, 6.573], [0.353, 2.418, 8.069], [10.269, 0.332, 6.575], [8.254, 7.881, 8.396], [9.324, 2.825, 10.271], [8.756, 3.938, 7.831], [3.432, 5.638, 8.279], [9.342, 2.672, 8.662], [2.46, 0.957, 10.994], [2.081, 10.305, 13.596], [6.782, 2.623, 10.543], [4.49, 8.831, 10.516], [6.036, 5.097, 10.09], [8.177, 3.092, 12.76], [1.518, 6.25, 9.988], [0.407, 1.832, 6.531], [3.043, 1.366, 8.248], [9.001, 9.326, 8.379], [4.945, 4.82, 6.149], [0.233, 7.231, 5.48], [8.63, 8.717, 12.056], [9.237, 6.753, 5.919], [3.347, 8.029, 9.686], [8.638, 3.799, 6.204], [2.546, 6.866, 8.904], [3.883, 5.871, 6.724], [1.753, 7.31, 6.006], [1.278, 6.018, 11.568], [5.62, 1.949, 15.412], [10.296, 4.053, 13.956], [9.83, 2.774, 5.703], [2.514, 5.866, 5.829], [5.71, 3.415, 8.177], [9.073, 5.025, 16.084], [1.534, 0.561, 12.276], [7.04, 8.724, 6.003], [4.142, 8.759, 12.13], [0.252, 10.207, 11.748], [8.46, 1.379, 8.184], [5.679, 3.54, 9.784], [8.319, 0.77, 11.654], [4.424, 7.41, 6.749], [8.932, 7.188, 12.497], [5.634, 8.903, 5.198], [6.614, 6.552, 10.728], [8.15, 2.34, 11.313], [9.16, 6.843, 7.542], [8.917, 5.226, 5.491], [3.594, 1.233, 9.826], [7.903, 7.01, 9.684], [3.354, 1.25, 6.68], [6.888, 8.104, 7.524], [10.383, 6.689, 11.999], [7.098, 3.296, 5.907], [4.581, 2.198, 6.168], [8.854, 0.055, 7.334], [0.834, 1.954, 12.811], [1.256, 4.408, 11.809], [1.863, 7.658, 7.626], [7.716, 6.31, 11.962], [5.853, 8.0, 10.341], [1.09, 3.514, 13.126], [8.114, 7.74, 5.256], [9.12, 1.598, 23.787], [6.461, 9.545, 15.24], [8.044, 5.162, 20.17], [6.311, 1.595, 23.837], [9.121, 5.1, 23.784], [8.029, 8.463, 20.103], [1.381, 3.346, 22.025], [3.876, 8.596, 23.788], [2.787, 3.533, 18.023], [1.494, 4.798, 16.338], [3.722, 10.293, 19.748], [10.415, 10.344, 23.414], [2.482, 9.928, 18.139], [3.985, 3.319, 19.645], [3.871, 1.602, 23.783], [8.028, 3.33, 18.26], [7.748, 1.597, 22.314], [1.024, 9.304, 15.818], [3.912, 6.845, 21.828], [10.373, 1.681, 19.573], [9.127, 8.598, 23.787], [6.41, 1.231, 16.688], [2.79, 8.483, 20.254], [3.868, 5.1, 23.788], [6.31, 5.096, 23.838], [3.906, 3.353, 21.828], [6.694, 5.111, 18.561], [5.165, 6.846, 23.414], [4.529, 7.153, 16.259], [2.5, 5.098, 22.312], [10.207, 0.568, 15.577], [9.488, 6.919, 19.627], [4.15, 6.949, 19.755], [6.631, 3.347, 22.024], [10.418, 6.847, 23.409], [2.382, 3.568, 14.121], [10.025, 10.352, 17.529], [7.878, 1.713, 20.206], [5.189, 1.337, 19.464], [9.157, 3.345, 21.83], [9.386, 3.363, 19.778], [1.693, 5.376, 18.209], [7.748, 5.097, 22.313], [6.876, 8.538, 18.355], [9.16, 10.345, 21.83], [1.062, 5.097, 23.835], [5.652, 6.9, 18.363], [9.284, 0.037, 19.67], [1.061, 1.596, 23.841], [6.317, 8.598, 23.839], [6.634, 10.346, 22.022], [5.161, 3.347, 23.412], [8.19, 6.752, 18.104], [5.231, 5.085, 19.969], [6.636, 6.848, 22.027], [5.168, 10.345, 23.412], [1.384, 10.347, 22.025], [3.911, 10.343, 21.831], [10.482, 8.885, 19.561], [9.161, 6.848, 21.827], [2.73, 5.188, 20.071], [2.504, 8.598, 22.314], [2.497, 1.597, 22.314], [7.595, 10.487, 18.469], [3.255, 8.101, 14.976], [1.387, 6.848, 22.02], [5.562, 3.396, 18.211], [10.411, 3.345, 23.414], [4.506, 5.732, 14.767], [7.753, 8.597, 22.315], [1.068, 8.595, 23.837], [2.832, 1.632, 20.226], [2.467, 6.58, 12.533], [1.209, 1.802, 16.0], [6.335, 5.761, 16.435], [5.73, 0.714, 14.382], [2.202, 9.23, 14.679], [5.235, 8.934, 19.6], [5.817, 7.946, 14.418], [2.412, 3.179, 15.979], [4.17, 7.144, 13.178], [4.122, 2.337, 15.877], [5.92, 4.93, 14.997], [8.914, 2.12, 15.507], [7.342, 5.331, 14.3], [8.097, 6.519, 15.665], [3.213, 6.732, 17.836], [7.859, 8.485, 16.339], [6.744, 1.806, 18.491], [5.295, 6.331, 12.057], [0.939, 9.031, 17.735], [6.368, 3.333, 15.039], [0.012, 5.016, 19.37], [9.008, 7.224, 14.159], [8.53, 3.696, 14.522], [5.368, 9.026, 16.806], [0.537, 7.136, 17.985]]}, "structure_after_r2SCAN": {"cell_angstrom": [10.5, 10.5, 29.0], "elements": "Si O Si O O O O O O Si O O Si O O O Si O O O Si O O O Si O O O O O Si O Si Si Si Si Si Si O O O O O Si Si O O O Si O O Si O Si Si O O Si O Si O O O O Si O O O O O Si O O Hf O O O O O O O O Hf Hf O Hf O O Hf O O O O O O O O O Hf Hf Hf Hf Hf Hf Hf O Hf O O O O O Hf Hf Hf Hf O O O Hf O O O Hf O O O Hf O O O O O Hf Hf O O O O Hf O Hf O O O O O O Be O O Ta Ta O Be O O Ta O O Ta O Ta O O O Ta O O", "tags": "0010100110000100011111110000010100001110001101101101011001100100011011102112212211121121212121122212121112211112112122112222112222121221121212211111111111111111111111111", "positions_angstrom": [[4.132, 8.754, 5.861], [2.688, 8.373, 5.159], [9.08, 10.298, 12.261], [7.721, 10.191, 6.222], [8.969, 10.487, 13.918], [3.812, 10.216, 6.468], [1.936, 1.716, 5.979], [4.232, 2.785, 10.163], [4.444, 10.484, 10.012], [5.612, 3.394, 6.573], [0.353, 2.418, 8.069], [10.269, 0.332, 6.575], [8.254, 7.881, 8.396], [9.29, 2.863, 10.264], [8.756, 3.938, 7.831], [3.432, 5.638, 8.279], [9.342, 2.672, 8.662], [2.325, 1.14, 10.944], [1.906, 10.525, 13.526], [6.698, 2.831, 10.589], [4.432, 8.918, 10.486], [5.916, 5.234, 9.991], [8.204, 3.231, 12.715], [1.433, 6.293, 9.894], [0.407, 1.832, 6.531], [3.043, 1.366, 8.248], [9.001, 9.326, 8.379], [4.945, 4.82, 6.149], [0.233, 7.231, 5.48], [8.482, 8.855, 11.931], [9.237, 6.753, 5.919], [3.337, 8.036, 9.684], [8.638, 3.799, 6.204], [2.546, 6.866, 8.904], [3.883, 5.871, 6.724], [1.753, 7.31, 6.006], [1.126, 6.083, 11.443], [5.578, 2.223, 15.178], [10.279, 4.296, 13.888], [9.83, 2.774, 5.703], [2.514, 5.866, 5.829], [5.71, 3.415, 8.177], [9.14, 5.294, 15.98], [1.374, 0.739, 12.182], [7.04, 8.724, 6.003], [4.006, 8.864, 12.08], [0.088, 10.376, 11.685], [8.46, 1.379, 8.184], [5.592, 3.66, 9.751], [8.123, 0.891, 11.585], [4.424, 7.41, 6.749], [8.828, 7.326, 12.352], [5.634, 8.903, 5.198], [6.518, 6.655, 10.661], [8.074, 2.477, 11.279], [9.16, 6.843, 7.542], [8.917, 5.226, 5.491], [3.53, 1.339, 9.817], [7.868, 7.045, 9.688], [3.354, 1.25, 6.68], [6.888, 8.104, 7.524], [10.246, 6.814, 11.801], [7.098, 3.296, 5.907], [4.581, 2.198, 6.168], [8.854, 0.055, 7.334], [0.629, 2.086, 12.818], [1.049, 4.471, 11.624], [1.863, 7.658, 7.626], [7.572, 6.439, 11.942], [5.837, 8.155, 10.336], [0.973, 3.666, 12.995], [8.114, 7.74, 5.256], [9.148, 2.101, 23.478], [6.651, 9.779, 14.754], [8.086, 5.652, 19.896], [6.339, 2.099, 23.528], [9.149, 5.604, 23.476], [8.051, 8.916, 19.781], [1.409, 3.85, 21.717], [3.904, 9.1, 23.479], [2.806, 3.969, 17.747], [1.578, 5.231, 16.023], [3.751, 10.803, 19.427], [10.443, 10.848, 23.105], [2.564, 10.453, 17.806], [3.994, 3.808, 19.361], [3.899, 2.106, 23.474], [8.006, 3.792, 17.994], [7.776, 2.101, 22.006], [0.994, 9.527, 15.652], [3.94, 7.349, 21.52], [10.404, 2.165, 19.261], [9.155, 9.102, 23.479], [6.309, 1.629, 16.519], [2.795, 8.992, 19.936], [3.896, 5.604, 23.48], [6.338, 5.599, 23.53], [3.934, 3.857, 21.52], [6.7, 5.565, 18.326], [5.193, 7.35, 23.105], [4.644, 7.566, 16.017], [2.528, 5.602, 22.004], [10.27, 0.855, 15.285], [9.519, 7.365, 19.339], [4.173, 7.461, 19.441], [6.659, 3.851, 21.716], [10.446, 7.35, 23.101], [2.35, 3.772, 13.841], [10.111, 10.769, 17.276], [7.923, 2.18, 19.923], [5.219, 1.844, 19.269], [9.185, 3.849, 21.522], [9.408, 3.827, 19.464], [1.726, 5.819, 17.89], [7.776, 5.601, 22.005], [6.928, 9.019, 17.997], [9.188, 10.849, 21.521], [1.089, 5.601, 23.527], [5.694, 7.383, 18.076], [9.322, 0.518, 19.358], [1.089, 2.099, 23.532], [6.345, 9.102, 23.531], [6.662, 10.85, 21.713], [5.188, 3.851, 23.103], [8.238, 7.149, 17.809], [5.241, 5.602, 19.711], [6.664, 7.352, 21.719], [5.196, 10.849, 23.104], [1.412, 10.851, 21.717], [3.939, 10.847, 21.522], [10.518, 9.359, 19.332], [9.189, 7.352, 21.519], [2.744, 5.675, 19.775], [2.531, 9.102, 22.005], [2.525, 2.101, 22.006], [7.643, 10.958, 18.189], [3.229, 8.325, 14.776], [1.415, 7.352, 21.711], [5.556, 3.875, 17.965], [10.439, 3.849, 23.105], [4.508, 5.971, 14.656], [7.78, 9.101, 22.006], [1.095, 9.099, 23.528], [2.838, 2.134, 19.926], [2.299, 6.622, 12.445], [1.168, 2.192, 15.815], [6.374, 6.09, 16.248], [5.776, 0.992, 14.161], [2.152, 9.414, 14.541], [5.235, 9.445, 19.218], [5.826, 8.155, 14.167], [2.406, 3.537, 15.73], [4.003, 7.21, 13.047], [4.069, 2.616, 15.591], [5.946, 5.21, 14.849], [8.902, 2.325, 15.4], [7.399, 5.571, 14.206], [8.176, 6.79, 15.546], [3.232, 7.216, 17.572], [7.926, 8.82, 16.076], [6.741, 2.27, 18.228], [5.145, 6.425, 11.931], [1.027, 9.459, 17.569], [6.341, 3.613, 14.847], [0.046, 5.446, 19.068], [9.044, 7.438, 13.996], [8.511, 3.925, 14.439], [5.512, 9.43, 16.4], [0.56, 7.565, 17.791]]}, "run_times": ["melt and quench of 2 cells with the learned potential PET-MAD, 64 runs (169 atoms): 2,091 to 5,476 s each on 4 vCPUs (AMD EPYC, Intel Xeon).", "r²SCAN relaxation, 128 runs (169 atoms): 141 to 1,250 s each on 16 vCPUs (AMD EPYC, Intel Xeon).", "HSE06 single point, 4 runs (169 atoms): 439 to 1,078 s each on 16 vCPUs (AMD EPYC, Intel Xeon)."]}